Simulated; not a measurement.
{"material": "amorphous SiO₂/largely crystalline HfO₂ with an oxide layer of 50% Sr and 50% Zr, at 10.9×10¹⁴ cations/cm²", "family": "thinner and thicker dipole layers between amorphous silica and largely crystalline hafnia", "design": {"dopant": "Zr", "codopant": "Sr", "share": 50, "cations": 12}, "added_cations_1e14_per_cm2": {"Sr": 5.44, "Zr": 5.44}, "method": "Learned potentials made this structure. NEP89 quenched the two films, and PET-MAD relaxed them, and then, with every mass set to 25 u, melted the middle of the stack at 5000 K, held it at 3200 K for 4.5 ps, cooled it to 1400 K in 9 ps and then to 100 K, and relaxed it. r²SCAN at 500 eV (PAW, Γ point, dipole correction) then relaxed it for up to 12 steps, towards 0.12 eV/Å. Atoms tagged 0 stayed where the potentials put them, and those tagged 2 moved as one body. The undoped stacks' and crystalline oxides' values were calculated beforehand in the DFT code, with the same PAW files. A threshold shift is the vacuum step of a blank, which is the same stack with a layer of HfO₂, less this stack's. The blank's layer has as many cations as this one. What HSE06 adds to the blank is taken from a blank with eight. No cell was tested for whether bonds still join the silica to the hafnia.", "check_against_measurements": "At this dose the method failed its check. With La, Al and Y, mean shifts from the blank were 0.37 V off, where predicting no shift gives 0.29, though the three came out in the measured order. From the stack with no layer, which wasn't the check's zero, they were 0.20 V off. The measured values were interpolated or scaled from other doses, and the other elements and quantities are unchecked at this one. Measured with Sr alone, in other stacks: the most negative of five caps of unknown dose (Kirsch et al., Applied Physics Letters, 2008), whose shifts were 0.25 to 0.6 V in size (Sivasubramani et al., VLSI Symposium 2007). No measured shift was compared for Zr.", "limits": "There is no silicon channel, gate metal or fixed charge, and the layer was put at the interface by hand. The potentials have no explicit long-range electrostatics. PET-MAD's energies favour large dipoles more than r²SCAN's do, so it probably exaggerates differences between layers. The slab's free faces can set its gap. The melt's height is fixed by an assumed volume for each oxide, which the added thickness mostly repeats.", "note": "This is one small glass. Its step scatters from glass to glass by 0.6 to 1.2 V, depending on the layer, so only the mean of many is a prediction. A state's shares are as the DFT code divides it among the atoms, and another division would give other shares.", "zero_of_the_shifts": "The blank only adds HfO₂ to HfO₂, which should shift nothing, yet its vacuum step lies 0.41 ± 0.05 V from that of the stack with no layer, for an unknown cause. So the zero of these shifts is unsure by about that much, and those from the blank were mostly more negative than the measured ones.", "threshold_shift_of_all_cells_V": {"mean": -0.906, "standard_error": 0.074, "cells": 127, "mean_from_the_stack_with_no_layer": -0.501}, "r2SCAN": {"vacuum_step_hafnia_less_silica_eV": -1.271, "slab_gap_eV": 4.259, "highest_filled_state_shares": {"Si": 0.04, "O": 0.95, "Hf": 0.0, "Zr": 0.0, "Sr": 0.01}, "lowest_empty_state_shares": {"Si": 0.0, "O": 0.39, "Hf": 0.61, "Zr": 0.0, "Sr": 0.0}, "threshold_shift_V": -0.233, "largest_force_left_eV_per_angstrom": 0.078, "dopants": {"Sr": {"effective_coordination_number": 5.69, "oxygen_bond_angstrom": 2.517, "share_of_its_oxygens_on_Si": 0.43, "share_of_its_oxygens_on_Hf": 0.4}, "Zr": {"effective_coordination_number": 4.7, "oxygen_bond_angstrom": 2.051, "share_of_its_oxygens_on_Si": 0.23, "share_of_its_oxygens_on_Hf": 0.54}}, "Si_O_Si_bridges": 42, "oxygens_on_one_Si": 12, "O_O_bonds": 0}, "structure_from_the_learned_potentials": {"cell_angstrom": [10.5, 10.5, 31.0], "elements": "Si O Si O O O O O O Si O O Si O O O Si O O O Si O O O Si O O O O O Si O Si Si Si Si Si Si O O O O O Si Si O O O Si O O Si O Si Si O O Si O Si O O O O Si O O O O O Si O O Hf O O O O O O O O Hf Hf O Hf O O Hf O O O O O O O O O Hf Hf Hf Hf Hf Hf Hf O Hf O O O O O Hf Hf Hf Hf O O O Hf O O O Hf O O O Hf O O O O O Hf Hf O O O O Hf O Hf O O Zr Zr O Zr Sr O O O O Sr O Zr O O Sr Zr Sr O O O O O O O Sr O O Zr O Sr", "tags": "001010011000010001111111000001010000111000110110110101100110010001101110211221221112112121212112221212111221111211212211222211222212122112121221111111111111111111111111111111", "positions_angstrom": [[4.132, 8.754, 6.188], [2.688, 8.373, 5.486], [6.928, 7.713, 16.774], [7.721, 10.191, 6.549], [6.317, 7.28, 12.07], [3.812, 10.216, 6.796], [1.936, 1.716, 6.306], [2.174, 0.779, 11.201], [2.622, 4.694, 12.629], [5.612, 3.394, 6.9], [0.353, 2.418, 8.396], [10.269, 0.332, 6.902], [8.254, 7.881, 8.723], [2.151, 3.272, 10.359], [8.756, 3.938, 8.158], [3.432, 5.638, 8.606], [9.342, 2.672, 8.989], [4.459, 2.188, 10.535], [10.456, 7.8, 14.714], [9.344, 2.82, 10.566], [1.275, 0.597, 12.628], [4.346, 4.718, 10.675], [8.37, 3.104, 12.958], [1.854, 5.981, 10.46], [0.407, 1.832, 6.858], [3.043, 1.366, 8.575], [9.001, 9.326, 8.706], [4.945, 4.82, 6.476], [0.233, 7.231, 5.807], [5.619, 6.766, 16.94], [9.237, 6.753, 6.246], [0.607, 9.553, 12.898], [8.638, 3.799, 6.531], [2.546, 6.866, 9.231], [3.883, 5.871, 7.051], [1.753, 7.31, 6.333], [9.795, 8.865, 13.644], [7.274, 4.228, 12.403], [10.412, 1.478, 12.485], [9.83, 2.774, 6.03], [2.514, 5.866, 6.156], [5.71, 3.415, 8.504], [6.451, 9.75, 13.267], [7.173, 9.725, 14.697], [7.04, 8.724, 6.33], [6.241, 4.502, 13.579], [6.877, 8.188, 15.184], [8.46, 1.379, 8.511], [5.313, 3.521, 10.109], [7.888, 0.852, 11.709], [4.424, 7.41, 7.076], [7.884, 7.06, 11.766], [5.634, 8.903, 5.526], [2.725, 4.65, 11.029], [9.004, 2.004, 11.928], [9.16, 6.843, 7.869], [8.917, 5.226, 5.818], [2.903, 1.83, 10.141], [8.048, 7.347, 10.189], [3.354, 1.25, 7.007], [6.888, 8.104, 7.851], [8.967, 7.995, 12.548], [7.098, 3.296, 6.234], [4.581, 2.198, 6.495], [8.854, 0.055, 7.661], [8.787, 9.904, 14.384], [5.803, 1.756, 13.141], [1.863, 7.658, 7.953], [5.464, 10.32, 11.105], [3.481, 7.944, 9.991], [6.346, 0.557, 12.258], [8.114, 7.74, 5.583], [9.215, 1.515, 25.46], [7.231, 5.003, 19.931], [10.5, 5.382, 17.07], [6.406, 1.512, 25.51], [9.216, 5.017, 25.458], [0.281, 4.922, 21.764], [1.476, 3.264, 23.698], [3.971, 8.513, 25.461], [5.772, 6.254, 20.371], [8.115, 4.874, 21.84], [1.605, 8.501, 19.991], [0.01, 10.262, 25.087], [7.657, 4.677, 17.977], [6.819, 1.632, 20.138], [3.966, 1.52, 25.456], [8.412, 3.132, 19.838], [7.844, 1.514, 23.987], [3.297, 7.258, 19.64], [4.007, 6.763, 23.501], [2.794, 8.546, 21.82], [9.222, 8.515, 25.46], [3.767, 8.091, 12.964], [1.525, 7.995, 17.795], [3.963, 5.017, 25.462], [6.405, 5.013, 25.511], [4.001, 3.27, 23.501], [10.36, 7.372, 16.728], [5.26, 6.764, 25.087], [9.761, 6.676, 21.438], [2.595, 5.015, 23.985], [9.656, 3.299, 21.455], [1.965, 4.986, 19.797], [4.255, 6.996, 21.39], [6.726, 3.264, 23.697], [0.013, 6.764, 25.082], [0.46, 3.61, 19.533], [8.415, 7.171, 17.014], [8.12, 1.483, 21.857], [10.062, 9.509, 16.838], [9.252, 3.263, 23.503], [4.158, 3.067, 21.417], [1.59, 1.408, 19.864], [7.843, 5.014, 23.986], [4.222, 10.267, 21.347], [9.255, 10.262, 23.503], [1.157, 5.014, 25.508], [8.239, 8.62, 21.872], [9.446, 10.221, 21.373], [1.156, 1.513, 25.514], [6.412, 8.515, 25.512], [6.73, 10.263, 23.695], [5.256, 3.264, 25.085], [0.92, 1.37, 17.975], [3.037, 2.92, 19.705], [6.731, 6.765, 23.7], [5.263, 10.262, 25.085], [1.479, 10.264, 23.698], [4.006, 10.261, 23.504], [8.575, 6.525, 19.87], [9.256, 6.765, 23.5], [2.853, 1.505, 21.838], [2.598, 8.515, 23.987], [2.592, 1.514, 23.988], [2.802, 10.273, 19.839], [3.185, 5.002, 21.538], [1.482, 6.766, 23.693], [8.282, 0.186, 19.62], [0.006, 3.263, 25.087], [0.206, 8.507, 21.514], [7.848, 8.514, 23.988], [1.163, 8.512, 25.51], [5.329, 8.641, 21.621], [3.501, 7.112, 17.346], [4.781, 8.472, 11.426], [6.203, 1.988, 18.084], [4.483, 3.209, 17.796], [2.063, 10.404, 16.265], [9.048, 2.226, 16.985], [0.231, 10.101, 19.638], [5.516, 0.003, 19.628], [5.414, 1.472, 21.645], [7.079, 2.766, 15.364], [2.935, 6.724, 15.556], [9.474, 3.914, 17.962], [8.234, 5.524, 12.098], [3.197, 5.04, 18.192], [6.962, 8.399, 19.922], [5.364, 0.072, 17.532], [5.155, 6.498, 14.354], [5.68, 3.513, 20.114], [4.023, 9.129, 17.091], [0.786, 6.594, 19.941], [2.156, 0.993, 13.896], [6.79, 9.049, 17.662], [6.606, 0.327, 15.729], [0.192, 1.531, 21.335], [3.859, 2.879, 13.826], [4.859, 3.703, 16.003], [3.782, 1.429, 17.209], [9.606, 0.463, 17.967], [6.673, 3.691, 10.968], [1.794, 6.871, 13.308]]}, "structure_after_r2SCAN": {"cell_angstrom": [10.5, 10.5, 31.0], "elements": "Si O Si O O O O O O Si O O Si O O O Si O O O Si O O O Si O O O O O Si O Si Si Si Si Si Si O O O O O Si Si O O O Si O O Si O Si Si O O Si O Si O O O O Si O O O O O Si O O Hf O O O O O O O O Hf Hf O Hf O O Hf O O O O O O O O O Hf Hf Hf Hf Hf Hf Hf O Hf O O O O O Hf Hf Hf Hf O O O Hf O O O Hf O O O Hf O O O O O Hf Hf O O O O Hf O Hf O O Zr Zr O Zr Sr O O O O Sr O Zr O O Sr Zr Sr O O O O O O O Sr O O Zr O Sr", "tags": "001010011000010001111111000001010000111000110110110101100110010001101110211221221112112121212112221212111221111211212211222211222212122112121221111111111111111111111111111111", "positions_angstrom": [[4.132, 8.754, 6.188], [2.688, 8.373, 5.486], [6.966, 7.674, 16.525], [7.721, 10.191, 6.549], [6.284, 7.166, 12.012], [3.812, 10.216, 6.796], [1.936, 1.716, 6.306], [2.149, 0.748, 11.117], [2.692, 4.689, 12.613], [5.612, 3.394, 6.9], [0.353, 2.418, 8.396], [10.269, 0.332, 6.902], [8.254, 7.881, 8.723], [2.152, 3.277, 10.354], [8.756, 3.938, 8.158], [3.432, 5.638, 8.606], [9.342, 2.672, 8.989], [4.44, 2.196, 10.538], [10.471, 7.747, 14.537], [9.379, 2.842, 10.559], [1.27, 0.536, 12.533], [4.372, 4.719, 10.647], [8.379, 3.039, 12.928], [1.866, 5.971, 10.461], [0.407, 1.832, 6.858], [3.043, 1.366, 8.575], [9.001, 9.326, 8.706], [4.945, 4.82, 6.476], [0.233, 7.231, 5.807], [5.66, 6.739, 16.766], [9.237, 6.753, 6.246], [0.585, 9.502, 12.741], [8.638, 3.799, 6.531], [2.546, 6.866, 9.231], [3.883, 5.871, 7.051], [1.753, 7.31, 6.333], [9.781, 8.814, 13.5], [7.296, 4.16, 12.349], [10.421, 1.436, 12.446], [9.83, 2.774, 6.03], [2.514, 5.866, 6.156], [5.71, 3.415, 8.504], [6.445, 9.682, 13.005], [7.136, 9.657, 14.457], [7.04, 8.724, 6.33], [6.254, 4.424, 13.508], [6.848, 8.119, 14.932], [8.46, 1.379, 8.511], [5.317, 3.505, 10.095], [7.926, 0.829, 11.571], [4.424, 7.41, 7.076], [7.853, 6.973, 11.714], [5.634, 8.903, 5.526], [2.758, 4.643, 11.014], [9.026, 1.971, 11.879], [9.16, 6.843, 7.869], [8.917, 5.226, 5.818], [2.896, 1.834, 10.123], [8.003, 7.284, 10.146], [3.354, 1.25, 7.007], [6.888, 8.104, 7.851], [8.944, 7.934, 12.433], [7.098, 3.296, 6.234], [4.581, 2.198, 6.495], [8.854, 0.055, 7.661], [8.757, 9.858, 14.206], [5.817, 1.7, 12.976], [1.863, 7.658, 7.953], [5.5, 10.326, 10.87], [3.492, 7.931, 9.986], [6.36, 0.54, 12.048], [8.114, 7.74, 5.583], [9.335, 1.466, 25.181], [7.311, 4.955, 19.629], [10.575, 5.317, 16.832], [6.526, 1.464, 25.232], [9.336, 4.968, 25.179], [0.382, 4.878, 21.471], [1.596, 3.215, 23.42], [4.091, 8.464, 25.182], [5.851, 6.197, 20.096], [8.21, 4.829, 21.546], [1.681, 8.469, 19.733], [0.13, 10.213, 24.808], [7.74, 4.592, 17.679], [6.89, 1.584, 19.867], [4.086, 1.471, 25.177], [8.479, 3.081, 19.553], [7.963, 1.465, 23.709], [3.361, 7.204, 19.389], [4.127, 6.714, 23.223], [2.895, 8.504, 21.549], [9.341, 8.466, 25.182], [3.792, 8.149, 12.892], [1.575, 7.969, 17.582], [4.083, 4.968, 25.183], [6.525, 4.964, 25.233], [4.12, 3.222, 23.223], [10.412, 7.3, 16.528], [5.38, 6.715, 24.808], [9.833, 6.639, 21.152], [2.714, 4.966, 23.707], [9.737, 3.255, 21.172], [1.997, 4.94, 19.582], [4.344, 6.944, 21.119], [6.846, 3.215, 23.419], [0.132, 6.715, 24.804], [0.519, 3.545, 19.276], [8.452, 7.11, 16.726], [8.207, 1.449, 21.58], [10.113, 9.431, 16.623], [9.372, 3.214, 23.225], [4.236, 3.017, 21.15], [1.655, 1.36, 19.595], [7.962, 4.965, 23.708], [4.312, 10.216, 21.069], [9.375, 10.214, 23.224], [1.276, 4.966, 25.23], [8.339, 8.555, 21.588], [9.529, 10.174, 21.099], [1.275, 1.464, 25.236], [6.532, 8.466, 25.234], [6.849, 10.214, 23.416], [5.375, 3.215, 24.806], [0.959, 1.333, 17.72], [3.097, 2.87, 19.451], [6.851, 6.716, 23.422], [5.383, 10.213, 24.807], [1.599, 10.216, 23.42], [4.125, 10.212, 23.225], [8.651, 6.475, 19.575], [9.375, 6.716, 23.222], [2.944, 1.453, 21.567], [2.718, 8.466, 23.708], [2.712, 1.466, 23.709], [2.88, 10.233, 19.56], [3.27, 4.955, 21.292], [1.602, 6.717, 23.414], [8.344, 0.13, 19.365], [0.126, 3.214, 24.808], [0.297, 8.465, 21.254], [7.967, 8.465, 23.71], [1.282, 8.464, 25.231], [5.419, 8.588, 21.338], [3.543, 7.056, 17.153], [4.842, 8.489, 11.377], [6.25, 1.937, 17.82], [4.497, 3.166, 17.602], [2.114, 10.303, 16.07], [9.094, 2.144, 16.719], [0.301, 10.056, 19.375], [5.592, -0.048, 19.373], [5.5, 1.434, 21.374], [7.08, 2.725, 15.274], [2.898, 6.693, 15.387], [9.555, 3.826, 17.686], [8.256, 5.451, 12.044], [3.22, 4.99, 17.977], [7.039, 8.348, 19.646], [5.395, 0.025, 17.28], [5.103, 6.365, 14.211], [5.748, 3.478, 19.842], [4.074, 9.067, 16.888], [0.843, 6.562, 19.672], [2.167, 0.899, 13.794], [6.88, 9.035, 17.386], [6.539, 0.268, 15.458], [0.271, 1.482, 21.071], [3.857, 2.774, 13.743], [4.842, 3.723, 15.83], [3.817, 1.389, 16.96], [9.651, 0.4, 17.713], [6.701, 3.635, 10.914], [1.817, 6.884, 13.147]]}, "run_times": ["melt and quench of 2 cells with the learned potential PET-MAD, 64 runs (174 atoms): 2,868 to 5,263 s each on 4 vCPUs (AMD EPYC, Intel Xeon).", "r²SCAN relaxation, 127 runs (174 atoms): 126 to 1,047 s each on 16 vCPUs (AMD EPYC, Intel Xeon).", "HSE06 single point, 4 runs (174 atoms): 421 to 773 s each on 16 vCPUs (AMD EPYC)."]}